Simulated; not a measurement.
{"formula": "YNiGe3", "space_group": "Cmmm", "property": "relaxed structure and ground state", "method": {"name": "rVV10", "program": "VASP 6.6.1", "in_general": "The crystal is relaxed with density functional theory in VASP, a plane-wave PAW code, using rVV10, a nonlocal van der Waals functional, with spin. DFT starts from a learned potential's guess (PET-MAD or PET-OMat) where that lies near the starting structure, and from the starting structure too where the guess goes far. A few collinear magnetic orders are tried wherever a moment survives, and the relaxation keeps the starting symmetry unless such an order lowers it. All this is at 0 K, for perfectly ordered crystals, without zero-point energy, spin–orbit coupling or a Hubbard U. VASP gives the energies, forces and stresses, and our own optimiser moves the atoms and the cell, with the stress corrected for the finite cutoff."}, "structure": {"cell": {"a": 4.159, "b": 21.852, "c": 4.136}, "sites": [["Y", "4i", 0, 0.1697, 0], ["Ni", "4j", 0, 0.3892, 0.5], ["Ge", "4i", 0, 0.4423, 0], ["Ge", "4j", 0, 0.0578, 0.5], ["Ge", "4j", 0, 0.2834, 0.5]], "relaxed_in": "rVV10", "starting_structure": "a calculated one from the Materials Project", "before_relaxation": {"space_group": "Cmmm", "cell": {"a": 4.066, "b": 21.508, "c": 4.088}, "sites": [["Y", "4i", 0, 0.1687, 0], ["Ni", "4j", 0, 0.39, 0.5], ["Ge", "4i", 0, 0.4427, 0], ["Ge", "4j", 0, 0.0573, 0.5], ["Ge", "4j", 0, 0.2839, 0.5]]}}, "values": {"volume_Å3_per_atom": 18.8, "density_g_per_cm3": 6.46, "formation_energy_eV_per_atom": -0.513, "band_gap_eV": 0.0, "magnetic_order": "none"}, "notes_on_the_results": {"notes": ["Relaxed YNiGe₃: space group Cmmm, 10 atoms in the primitive cell, 18.80 Å³ per atom, 6.46 g/cm³", "Neighbours: Y has 10 Ge at 3.11 to 3.23 Å and 4 Ni at 3.20 Å. Ni has 5 Ge (1 at 2.31, 2 at 2.37 and 2 at 2.38 Å) and 4 Y at 3.20 Å. Ge1 has 2 Ni at 2.37 Å, 1 Ge at 2.52 Å and 2 Y at 3.21 Å [4 more Ge at 2.93 Å]. Ge2 has 2 Ni at 2.38 Å, 1 Ge at 2.53 Å and 2 Y at 3.20 Å [4 more Ge at 2.93 Å]. Ge3 has 1 Ni at 2.31 Å, 2 Ge at 2.54 Å and 6 Y (4 at 3.11 and 2 at 3.23 Å).", "Formation energy: −0.513 eV per atom, from hcp Y (space group P6_3/mmc), ferromagnetic fcc Ni (space group Fm-3m) and Ge (space group Fd-3m).", "Magnetism: no moments. No lower state came from starting with parallel or opposed spins.", "Band gap (rVV10): none, so it is a metal. The density of states at the Fermi level, averaged over about 0.1 eV, is 0.30 per eV per atom."]}, "run_times": {"this_calculation": ["VASP, rVV10 single point, 9 runs (10 atoms): from 2.7 min (160 k-points, light settings) to 6.3 min (240 k-points) on 16 vCPUs (AMD EPYC), summing to 37 min.", "VASP, rVV10 single point, 4 runs (20 atoms, spin-polarised, light settings): from 13 min to 17 min (both of those: 80 k-points) on 32 vCPUs, summing to 59 min.", "The learned potential PET-OMat, finite-difference Hessian to precondition DFT's relaxation, 2 runs (10 atoms): 8 to 12 s each on 4 vCPUs (AMD EPYC).", "VASP, rVV10 relaxation, 2 runs (10 atoms): 19 min (240 k-points, 4 steps) and 22 min (100 k-points, 6 steps) on 16 vCPUs (AMD EPYC).", "VASP, rVV10 single point with band energies (10 atoms, 240 k-points, bands at 125 k-points): 7.0 min on 16 vCPUs (AMD EPYC).", "Together these used 54 vCPU-hours."]}}